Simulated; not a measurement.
{"formula": "Tl2Zr3OF12", "space_group": "R-3m", "property": "electric field gradients and quadrupole couplings", "method": {"name": "r²SCAN", "program": "dft", "known_error": "In our tests on 74 crystals, 83 quadrupole couplings of various elements lay typically 10% from the measured ones, and within 25% four times in five, though small ones can be far off."}, "notes": ["The gradients are for atoms at rest. Vzz is the tensor's principal value of largest size. A coupling is the size of eQVzz/h, for the isotope's tabulated quadrupole moment Q (Stone, IAEA, INDC(NDS)-0833, 2021). A site's number counts its element's sites in the structure's order.", "Spin–orbit coupling is left out, which can move the gradients at and beside Tl. In our tests it moved some heavy elements' by next to nothing, and Bi's in Bi₂Se₃ by over half.", "We haven't compared a gradient at Tl1, Tl2 and Tl3 with measurement, so the known error doesn't cover it.", "The remaining notes are on the crystal's structure and ground state.", "The gap of a halide in r²SCAN is typically 25 to 35% too narrow, by our tests."], "caution": "Some of these results are doubtful; see the notes after them.", "values": {"sites": {"Tl1": {"Vzz_1e21_V_per_m2": 13.4, "asymmetry": 0.0}, "Tl2": {"Vzz_1e21_V_per_m2": 4.26, "asymmetry": 0.0}, "Tl3": {"Vzz_1e21_V_per_m2": -6.3, "asymmetry": 0.0}, "Zr": {"Vzz_1e21_V_per_m2": -6.62, "asymmetry": 0.58, "isotope": "91Zr", "quadrupole_coupling_size_MHz": 28.2, "highest_NQR_line_MHz": 7.98}, "O": {"Vzz_1e21_V_per_m2": -0.054, "asymmetry": 0.0, "Vzz_axis": "along c", "isotope": "17O", "quadrupole_coupling_size_MHz": 0.034, "highest_NQR_line_MHz": 0.01}, "F1": {"Vzz_1e21_V_per_m2": 6.22, "asymmetry": 0.36}, "F2": {"Vzz_1e21_V_per_m2": 8.8, "asymmetry": 0.36}, "F3": {"Vzz_1e21_V_per_m2": 4.45, "asymmetry": 0.83}, "F4": {"Vzz_1e21_V_per_m2": -5.82, "asymmetry": 0.75}}}, "structure": {"cell": {"a": 7.742, "c": 29.855}, "sites": [["Tl", "3a", 0, 0, 0], ["Tl", "3b", 0, 0, 0.5], ["Tl", "6c", 0, 0, 0.1387], ["Zr", "18h", 0.1511, 0.8489, 0.2729], ["O", "6c", 0, 0, 0.2878], ["F", "18f", 0.3517, 0, 0], ["F", "18h", 0.1118, 0.8882, 0.5947], ["F", "18h", 0.1435, 0.8565, 0.2062], ["F", "18h", 0.1645, 0.8355, 0.9254]], "relaxed_in": "r²SCAN", "starting_structure": "a measured one from the Crystallography Open Database"}, "ground_state": {"method": "r²SCAN", "program": "dft", "energy_above_hull_meV_per_atom": 0, "magnetic_order": "none"}, "notes_on_the_results": {"notes": ["By Löwdin's projections, O's p orbital along the axis of Vzz holds 1.69 electrons, and the two across it 1.64 each on average. These counts move charge from anions to cations, so they compare only between sites with like neighbours, and to about 0.03 electron. In our tests an imbalance of under 0.2 electron followed the gradient poorly.", "Where the asymmetry is near 1, Vzz's sign and axis say little."]}, "run_times": {"this_property": ["r²SCAN single point with electric field gradients (36 atoms, 108 k-points): 13 s on 16 vCPUs (AMD EPYC).", "r²SCAN single point (36 atoms, 108 k-points): 15 s on 16 vCPUs (AMD EPYC).", "Together these used 7.5 vCPU-minutes."]}}